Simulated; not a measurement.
{"formula": "MgGa3", "space_group": "Pmm2", "property": "Bader charges", "method": {"name": "r²SCAN, with Bader's analysis of the density", "program": "our DFT code", "known_error": "In our tests on over 100 crystals, our DFT code's and VASP's mean charges of an element differed by 0.01 e in the median, and by about 0.3 e at most, in perchlorates, where our DFT code's match a calculation with all the electrons."}, "notes": ["Sites are numbered by element in the order of the structure's list, and are given only where an element's atoms differ by 0.05 e or more.", "A Bader charge is not an oxidation state: in a salt it's usually smaller, and in an alloy it also counts how the atoms share the space.", "Our own script averages the atoms' charges, and gives any maximum of the density on a bond between two like atoms of a non-metal or metalloid to those atoms.", "Electrons between the atoms, as in an electride, count as an atom's unless the density has a maximum there."], "caution": "The crystal's structure or ground state is in some doubt; see the notes after the results.", "values": {"mean_charges_e": {"Mg": 1.55, "Ga": -0.52}, "charges_of_unlike_sites_e": {"Ga1": -0.27, "Ga2": -0.72, "Ga3": -0.56}, "mean_basin_volumes_Å3": {"Mg": 6.5, "Ga": 22.2}}, "structure": {"cell": {"a": 3.276, "b": 4.702, "c": 4.752}, "sites": [["Mg", "1a", 0, 0, 0], ["Ga", "1b", 0, 0.5, 0.3577], ["Ga", "1c", 0.5, 0, 0.4978], ["Ga", "1d", 0.5, 0.5, 0.8423]], "relaxed_in": "r²SCAN", "starting_structure": "a calculated one from the Alexandria database"}, "ground_state": {"method": "r²SCAN", "program": "our DFT code", "energy_above_hull_meV_per_atom": 133, "magnetic_order": "none"}, "notes_on_the_results": {"notes": ["The remaining notes are on the crystal's structure and ground state.", "Another structure of this formula, one from the Materials Project in space group Pm-3m, lies 54 meV per atom below the crystal."]}, "run_times": {"this_property": ["Our DFT code, r²SCAN single point with Bader charges (4 atoms, 2,800 k-points): 64 s on 4 vCPUs (Intel Xeon)."]}}